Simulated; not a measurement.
{"property": "XPS core-level shifts at a defect", "host": "silicon", "formula": "Si", "space_group": "Fd-3m", "defect": "Au on a site of Si next to an interstitial Si", "symbol": "Au_Si–Si_i(-1)", "charge": -1, "series": ["Core-level shifts of Au in silicon", "Core-level shifts of the host's atoms around a guest on a site of Si next to an interstitial Si in silicon"], "method": "Every value is calculated by DFT, and not measured, in the plane-wave PAW program VASP 6.6.1. The cell has 216 sites, on a lattice from r²SCAN in our DFT code, with one mean-value k-point, a cutoff of 320 eV and the PAW files Au and Si_GW. The start is the lowest state of this charge in an earlier search of many sites, shapes and spins, in r²SCAN and HSE06. Its relaxation is in the meta-GGA r²SCAN, as a closed shell. That state's bonds, charges and core levels are used to choose at most three atoms, within 5.5 Å of the defect. On that structure, r²SCAN, the screened hybrid HSE06 and the GGA PBEsol give each one's binding energy as the difference of two total energies (ΔSCF), without and with a whole core hole. Its electron leaves the cell, the valence electrons relax, and the atoms and the other core electrons are held. The hole has no spin, and there is no spin–orbit coupling. Such an energy holds a constant of the PAW file, so only its shift is given, from a reference in the same supercell. Our own code aligns each cell with the perfect one by its far atoms' core levels, and takes out the potential of a charged defect's images, as Kumagai and Oba's point charges (Phys. Rev. B 89, 195205) in the crystal's calculated static permittivity. The warm-ups start from neutral atoms' density, which in a charged cell draws a harmless warning from VASP's mixer (BRMIX).", "definitions": "A positive shift is to a higher binding energy. It's that between two peaks of one sample, with one Fermi level, in the limit of few defects. A defect that moves the Fermi level also moves all the peaks together, which isn't counted. A charged defect's own potential is counted, with no screening by free carriers or by a nearby defect of the other sign. The initial-state part is from the Kohn–Sham core level in the ground state, and the screening part is the rest, which is negative where the electrons screen the hole better than at the reference. The final state is the one that an SCF with a closed shell reached, and there are no satellites, widths or intensities. Few atoms lie beside a dilute defect, so a shift doesn't show that its peak could be seen. A small v is a vacancy.", "lab_check": "This method missed its lab check, whose mark was a mean miss of 25%. On 36 shifts of a host's atom with one or two known bonds changed, r²SCAN's mean miss was 0.63 eV, or 56% of the measured shifts' mean size (59% in HSE06 and 52% in PBEsol). Of the 34 that were measured at 0.3 eV or more, it gave 33 the right sign and 1 almost no shift, but it gave the smaller shift of Si–H in silicon the wrong sign. All are lines of O, C, Si, Ge or As, so no metal's line was checked, and none was measured at a lone defect in a bulk crystal. They are of the same bond at a surface, at an interface or in a film, where its strain, screening and charge differ. Our shift was too large in 13 of the 14 where our defect was charged (mostly O–H), and too small in 15 of the 22 where it was neutral. On 6 shifts between two forms of a guest, mostly in heavily doped or implanted samples, r²SCAN's mean miss was 2.55 eV (89%), with every sign right. Most of that miss is from two shifts in SiO₂ between forms of opposite charge, which it made about 2.5 times too large.", "known_error": "In our tests in r²SCAN, a cell about twice as large moved 35 shifts at 16 charged defects by a mean 0.02 eV (1.5% of their mean size) and at most 0.08, and 12 shifts at 6 neutral ones by a mean 0.04 eV (6%) and at most 0.15, at a deep defect in silicon. A cutoff of 600 eV with harder PAW files for the light elements moved 20 shifts by a mean 0.01 eV (0.7%). Like atoms' core levels in the perfect cells differ by up to 0.04 eV, and mostly by under 0.01, so a shift of under 0.1 eV means little. Searching 61 defects again, with three times the random moves, found a lower state at 7 of their 183 stable charges (4%).", "notes": ["Of the reference Au_Si(-1): In the search for starts, another spin was too close to this closed shell to tell which is lower.", "With one k-point, atoms that should be alike beside a deep defect in silicon can differ in their places and shifts, and the most shifted of them is the one given. ", "Au's PAW file holds its 5s and 5p shells frozen. It wasn't tested, but in our tests on gas molecules such files made W's and Pt's 4f shifts 31 and 4% larger than all-electron ΔSCF's in PySCF.", "In our tests on a few gas molecules, the frozen core of this PAW file for Si made Si 2p shifts about 10% larger than all-electron ΔSCF's in PySCF with bonds to F or Cl, and about 20% with bonds to O."], "lines": [{"line": "Au 4f", "atom": "Au2", "which": "the defect's own Au", "neighbours_in_r²SCAN": "5 Si at 2.29 to 2.58 Å", "against": "the line of Au_Si(-1) in the same crystal", "note": "With the hole in the reference the far atoms feel only part of the charge that they do of a hole in the perfect crystal (66% in r²SCAN and 55% in PBEsol). So some charge may have fallen towards that hole, or another final state may lie close by, and this shift is less sure.", "shift_eV": {"r²SCAN": -0.15, "HSE06": -0.25, "PBEsol": -0.09}, "agreement_between_methods": "The three methods don't settle the sign, as at least one is within 0.1 eV of zero. They span 0.16 eV, or 98% of their mean size.", "parts_in_r²SCAN_eV": {"initial_state": -0.3, "screening": 0.15}, "alignment_and_images_included_in_r²SCAN_eV": 0.06, "reference_sites_in_r²SCAN": [{"neighbours": "4 Si at 2.38 to 2.39 Å"}]}, {"line": "Si 2p", "atom": "Si1", "which": "part of the defect itself, on no site of Si's own or sharing one", "neighbours_in_r²SCAN": "1 Au at 2.33 Å and 6 Si at 2.52 to 2.61 Å", "against": "the line of Si in the perfect crystal", "shift_eV": {"r²SCAN": -0.24, "HSE06": -0.24, "PBEsol": -0.22}, "agreement_between_methods": "The three methods agree on the sign. They span 0.02 eV, or 9% of their mean size.", "parts_in_r²SCAN_eV": {"initial_state": 0.0, "screening": -0.24}, "alignment_and_images_included_in_r²SCAN_eV": -0.15, "reference_sites_in_r²SCAN": [{"neighbours": "4 Si at 2.36 Å"}]}, {"line": "Si 2p", "atom": "Si3", "which": "of the Si at and around the defect, the one with the largest initial-state shift, which is on or near a site of its own, 2.3 Å from the nearest part of the defect", "neighbours_in_r²SCAN": "1 Au at 2.29 Å and 3 Si at 2.32 Å", "against": "the line of Si in the perfect crystal", "shift_eV": {"r²SCAN": -0.9, "HSE06": -0.96, "PBEsol": -0.83}, "agreement_between_methods": "The three methods agree on the sign. They span 0.13 eV, or 14% of their mean size.", "parts_in_r²SCAN_eV": {"initial_state": -0.88, "screening": -0.02}, "alignment_and_images_included_in_r²SCAN_eV": -0.14, "reference_sites_in_r²SCAN": [{"neighbours": "4 Si at 2.36 Å"}]}], "structure_in_r²SCAN": {"shape": "One Si lies between the sites, with 1 Au at 2.33 Å and 9 Si at 2.52 to 3.02 Å. One Au lies 0.41 Å from a 4-fold site of Si, with 5 Si at 2.29 to 2.58 Å. Those two atoms are 2.33 Å apart.", "largest_force_eV_per_Å": 0.03, "triplet_above_the_closed_shell_at_this_structure_and_k_point_eV": 0.94, "nearest_and_most_shifted_atoms": {"columns": "atom, x, y and z (Å from the defect's middle), and initial-state shift (eV; Au 4f and Si 2p) from its own site in the perfect crystal, or for one of the defect's own atoms from its reference", "rows": ["Si1 0.672 0.674 -0.672 +0.00", "Au2 -0.672 -0.673 0.672 -0.30", "Si3 -1.996 -1.995 1.996 -0.88", "Si4 0.963 0.964 1.812 -0.19", "Si5 -1.812 0.963 -0.962 -0.19", "Si6 0.963 -1.811 -0.963 -0.19", "Si7 2.339 -0.455 -2.339 -0.13", "Si8 -0.457 2.341 -2.340 -0.13", "Si9 2.340 2.341 0.457 -0.13", "Si10 0.935 3.670 -0.935 -0.11", "Si11 3.669 0.936 -0.935 -0.11", "Si12 0.935 0.936 -3.669 -0.12", "Si13 -3.230 -3.229 0.474 -0.41", "Si14 -0.474 -3.229 3.230 -0.41", "Si15 -3.230 -0.473 3.230 -0.41", "Si16 2.286 -3.151 0.434 -0.21", "Si17 -3.152 -0.433 -2.286 -0.21", "Si18 3.697 -1.817 -3.698 -0.36", "Si19 3.698 3.699 1.819 -0.36", "Si20 -1.819 3.699 -3.698 -0.36"]}, "references": {"Au_Si(-1)": "One Au lies on a 4-fold site of Si, with 4 Si at 2.38 to 2.39 Å."}, "primitive_cell_Å": ["0.0000 2.7221 -2.7221", "-2.7221 -2.7221 0.0000", "0.0000 2.7221 2.7221"], "supercell_matrix": [[-3, -6, -3], [-3, 0, 3], [-3, 0, -3]], "nearest_image_Å": 16.3}, "run_times": ["r²SCAN relaxation in VASP, with core levels and a triplet's single point, 2 runs (216 to 217 atoms): 827 to 964 s each on 16 vCPUs (AMD EPYC).", "r²SCAN relaxation of the perfect cell in VASP, with core levels and Bader charges (216 atoms): 466 s on 16 vCPUs (AMD EPYC).", "r²SCAN single point in VASP, and its Bader charges in critic2 (216 atoms): 447 s on 16 vCPUs (Intel Xeon).", "r²SCAN single points without a core hole and with each, in VASP, from a semilocal warm-up, 3 runs (216 to 217 atoms): 488 to 1,651 s each on 16 vCPUs (AMD EPYC, Intel Xeon).", "HSE06 single point without a core hole, in VASP, from a semilocal warm-up, 3 runs (216 to 217 atoms): 996 to 1,409 s each on 16 vCPUs (AMD EPYC).", "HSE06 single point with a core hole, in VASP, from a semilocal warm-up, 5 runs (216 to 217 atoms): 870 to 2,004 s each on 16 vCPUs (AMD EPYC, Intel Xeon).", "PBEsol single points without a core hole and with each, in VASP, from a semilocal warm-up, 3 runs (216 to 217 atoms): 297 to 897 s each on 16 vCPUs (AMD EPYC, Intel Xeon).", "PBEsol single point without a core hole, in VASP, from a semilocal warm-up (216 atoms): 156 s on 16 vCPUs (AMD EPYC)."]}